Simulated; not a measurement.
{"formula": "Li6CoCl8", "space_group": "Fm-3m", "property": "band gap", "method": {"name": "HSE06, without phonons or spin–orbit coupling", "program": "dft", "known_error": "In our tests on 44 magnetic insulators of 3d metals, HSE06 missed the measured gap, mostly an edge of absorption, by 0.7 eV on average, and was usually too wide."}, "notes": ["Whether the gap is direct is judged in the zone of the magnetic cell, which is twice as large as the crystal's primitive cell and folds its bands.", "Excitations within a partly filled d shell can absorb light far below this gap.", "The remaining notes are on the crystal's structure and ground state.", "r²SCAN+U can choose the wrong magnetic order, or give one to a crystal that really has none."], "values": {"band_gap_eV": 4.41, "gap_type": "direct", "least_direct_gap_eV": 4.41, "sizes_of_the_largest_moments_within_atomic_spheres_μB": {"Co": 2.69}}, "structure": {"cell": {"a": 10.231}, "sites": [["Li", "24d", 0, 0.25, 0.25], ["Co", "4a", 0, 0, 0], ["Cl", "8c", 0.25, 0.25, 0.25], ["Cl", "24e", 0.2402, 0, 0]], "relaxed_in": "r²SCAN+U (U = 2.3 eV on Co)", "starting_structure": "a measured one from the Crystallography Open Database"}, "ground_state": {"method": "r²SCAN+U", "program": "dft", "energy_above_hull_meV_per_atom": 0, "band_gap_eV": 3.32, "magnetic_order": "antiferromagnetic"}, "notes_on_the_results": {"notes": ["The remaining notes are on the crystal's structure and ground state.", "The spins lie 7.2 Å or more apart and hardly couple, so they would be paramagnetic at all but the lowest temperatures."]}, "run_times": {"this_property": ["HSE06 single point with band energies (30 atoms, 12 k-points, bands at 7 k-points, spin-polarised): 61 s on 16 vCPUs (AMD EPYC)."]}}